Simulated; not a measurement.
{"formula": "Bi2Ti2O7", "space_group": "Fd-3m", "property": "Seebeck coefficient against doping and temperature", "of": {"carriers": "electrons"}, "method": {"name": "Boltzmann equation at a constant relaxation time, on r²SCAN's bands with spin–orbit coupling", "program": "The DFT code and BoltzTraP2 26.3.1", "known_error": "In our only tests with gaps over 1 eV in r²SCAN, on three oxides and TiCoSb, whose gaps reach 2.2 eV, it fell short of all 14 measured coefficients, typically by a third."}, "notes": ["BoltzTraP2 interpolated the bands from 65 k-points that symmetry leaves distinct, and misses further points near the edges by about 1 meV.", "Each mass is that of one parabolic band with as many electrons and the same conductivity or Seebeck coefficient.", "While one sign of carrier conducts, the coefficient depends on how the relaxation time changes with energy, and not on its length. The second set of values has scattering in proportion to the density of states, which in doped crystals missed measurements by more, nearly always falling short, and sometimes had the wrong sign.", "Doping only moves the Fermi level in the static crystal's bands, which is crude at 10²¹ per cm³. Phonon drag and polarons are left out, and whether the crystal can be so doped or so heated isn't calculated.", "The remaining notes are on the crystal's structure and ground state.", "With spin–orbit coupling a gap in r²SCAN is usually too narrow, so it needn't be nearer the real one than the gap without."], "caution": "Some of these results are doubtful; see the notes after them.", "structure": {"origin_choice": 2, "cell": {"a": 10.322}, "sites": [["Bi", "16c", 0, 0, 0], ["Ti", "16d", 0.5, 0.5, 0.5], ["O", "8a", 0.125, 0.125, 0.125], ["O", "48f", 0.4264, 0.125, 0.125]], "relaxed_in": "r²SCAN", "starting_structure": "a calculated one from the Materials Project"}, "values": {"net_doping_per_cm3": [1e+18, 1e+19, 1e+20, 1e+21], "seebeck_coefficient_microvolt_per_K": {"300 K": [-659, -461, -271, -116], "600 K": [-758, -560, -363, -174], "900 K": [-797, -599, -401, -205]}, "seebeck_coefficient_with_scattering_by_density_of_states_microvolt_per_K": {"300 K": [-566, -368, -178, -47], "600 K": [-700, -502, -307, -142], "900 K": [-763, -564, -368, -182]}, "conductivity_over_relaxation_time_1e18_per_ohm_m_s": {"300 K": [0.018, 0.18, 1.7, 12], "600 K": [0.011, 0.11, 1.1, 9.0], "900 K": [0.0082, 0.082, 0.81, 7.4]}, "fermi_level_above_the_conduction_band_bottom_eV": {"300 K": [-0.13, -0.07, -0.01, 0.07], "600 K": [-0.34, -0.22, -0.1, 0.03], "900 K": [-0.57, -0.39, -0.21, -0.02]}, "conductivity_mass_in_electron_masses": {"300 K": [1.5, 1.5, 1.6, 2.3], "600 K": [2.6, 2.6, 2.7, 3.1], "900 K": [3.4, 3.4, 3.5, 3.8]}, "seebeck_mass_in_electron_masses": {"300 K": [3.6, 3.6, 3.7, 4.3], "600 K": [3.9, 3.9, 3.9, 3.8], "900 K": [3.5, 3.5, 3.5, 3.3]}, "highest_power_factor_over_relaxation_time_1e10_W_per_m_K2_s": {"300 K": 18, "600 K": 27, "900 K": 31}, "doping_at_that_power_factor_per_cm3": {"300 K": 5e+20, "600 K": 9e+20, "900 K": 1e+21}, "seebeck_coefficient_at_that_power_factor_microvolt_per_K": {"300 K": -155, "600 K": -183, "900 K": -205}, "gap_of_these_bands_eV": 2.63}, "ground_state": {"method": "r²SCAN", "program": "dft", "energy_above_hull_meV_per_atom": 56, "magnetic_order": "none"}, "notes_on_the_results": {"notes": ["The bands have a gap of 2.63 eV, against a gap of 3.06 eV without spin–orbit coupling.", "Within 0.3 eV of their bottom, the conduction bands have minima at L (4 valleys) and at X (3 valleys, shared by 2 bands, 0.07 eV higher). Valleys with a barrier of under 15 meV between them count as one.", "The highest power factor is sought among the dopings of 10¹⁷ to 10²¹ per cm³ that give the coefficient the carriers' own sign, and leave the Fermi level within 0.5 eV of the gap. At 900 K it is still rising at one of those limits.", "The remaining notes are on the crystal's structure and ground state.", "Another structure of this formula, one from the Materials Project in space group Pna2_1, lies 38 meV per atom below the crystal.", "Without spin–orbit coupling, a wide gap in r²SCAN of an oxide of Bi is typically within about 10% of the measured edge of absorption."]}, "run_times": {"this_property": ["r²SCAN+SOC single point with band energies, 3 runs (22 atoms, 4×4×4 k-mesh): from 11 s (bands at 10 k-points) to 23 s (bands at 53 k-points) on 16 vCPUs (AMD EPYC), summing to 48 s.", "BoltzTraP2, band interpolation and Boltzmann transport (22 atoms, 23 bands, 65 irreducible k-points): 7 s on 4 vCPUs (AMD EPYC).", "BoltzTraP2, band interpolation and search for valleys (22 atoms, 23 bands, 65 irreducible k-points): 3 s on 4 vCPUs (AMD EPYC).", "Together these used 13 vCPU-minutes."]}}